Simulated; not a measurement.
{"formula": "BaCrThN4", "space_group": "P2_1/m", "property": "relaxed structure and formation energy", "method": {"name": "r²SCAN", "program": "our DFT code", "known_error": "On compounds other than oxides and halides in our tests, it missed measured formation enthalpies by 0.06 eV per atom and volumes by 1.6% on average. Its competing phases and elements may have used any of our builds. Put on one zero, their energies agreed within 0.13 meV per atom in nine of ten, but about one magnetic run in fifty ended in another state."}, "notes": ["A learned potential took the relaxation's first steps, and DFT finished it. No distortion of lower symmetry was looked for, except any that an order of spins or orbitals brings, so the crystal may be unstable against one.", "The values with spin–orbit coupling rest on a further run, with no atom moved. All the others leave it out. In our tests on ThN and ThTe, the coupling raised the formation energy by 0.01 eV per atom in our DFT code, but by 0.06 and 0.03 in VASP.", "The hull is built from a list of measured and predicted phases of these elements, in the same method. Most of those were relaxed by a learned potential and then loosely by DFT, which in a few left the potential's cell as it was.", "In our tests the cohesive energies of 22 transition metals missed by 0.4 eV per atom on average, and a compound carries its elements' errors in proportion.", "In our tests the cohesive energies of Th to Cm missed by up to 1 eV per atom.", "A label such as N1 counts that element's sites, in the structure's order.", "Our list of phases has no other structure of this formula, so none was compared.", "Thorium has no stable isotope, so this crystal is radioactive.", "The gap in r²SCAN is typically 20 to 30% too narrow, by our tests."], "structure": {"cell": {"a": 5.927, "b": 5.608, "c": 7.482, "beta": 106.68}, "sites": [["Ba", "2e", 0.2208, 0.25, 0.425], ["Cr", "2e", 0.7283, 0.25, 0.8245], ["Th", "2e", 0.2674, 0.25, 0.9429], ["N", "2e", 0.9105, 0.25, 0.0471], ["N", "2e", 0.9141, 0.25, 0.6827], ["N", "4f", 0.4583, 0.5088, 0.2022]], "relaxed_in": "r²SCAN", "before_relaxation": {"source": "a calculated one from the Alexandria database", "space_group": "P2_1/m", "cell": {"a": 5.96, "b": 5.651, "c": 7.53, "beta": 106.49}, "sites": [["Ba", "2e", 0.2195, 0.25, 0.4227], ["Cr", "2e", 0.7309, 0.25, 0.826], ["Th", "2e", 0.2694, 0.25, 0.9427], ["N", "2e", 0.9148, 0.25, 0.0482], ["N", "2e", 0.9182, 0.25, 0.6835], ["N", "4f", 0.4579, 0.5085, 0.1992]]}}, "values": {"formation_energy_eV_per_atom": -1.236, "energy_above_hull_meV_per_atom": 6, "cohesive_energy_eV_per_atom": 5.61, "band_gap_eV": 1.95, "gap_is_direct": false, "least_direct_gap_eV": 2.12, "density_g_per_cm3": 6.65, "volume_Å3_per_atom": 17.02, "magnetic_order": "none", "formation_energy_with_spin_orbit_eV_per_atom": -1.236, "band_gap_with_spin_orbit_eV": 1.93, "least_direct_gap_with_spin_orbit_eV": 2.1, "dimensions_of_bonding": 3, "is_polar": false, "nearest_neighbours_Å": {"Cr–N": 1.71, "Th–N": 2.42, "Ba–N": 2.87}, "neighbours": {"Ba": "8 N at 2.87 to 3.19 Å", "Cr": "4 N (1 at 1.71, 2 at 1.72 and 1 at 1.73 Å) and 4 Th (1 at 3.06, 1 at 3.10 and 2 at 3.30 Å) [CrN₄ tetrahedron, angles 104 to 115°]", "Th": "8 N (6 at 2.42 to 2.58 and 2 at 3.00 Å), 4 Cr (1 at 3.06, 1 at 3.10 and 2 at 3.30 Å), 2 Ba at 3.70 and 3.81 Å and 2 Th at 3.85 Å [1 more N at 3.66 Å]", "N1": "1 Cr at 1.71 Å, 3 Th (1 at 2.46 and 2 at 3.00 Å) and 1 Ba at 2.90 Å", "N2": "1 Cr at 1.73 Å, 1 Th at 2.42 Å and 3 Ba (2 at 2.96 and 1 at 3.01 Å)", "N3": "1 Cr at 1.72 Å, 2 Th at 2.43 and 2.58 Å and 2 Ba at 2.87 and 3.19 Å"}, "shortest_distances_of_other_pairs_Å": {"Ba–Cr": 3.43}, "lowest_mixture_of_other_formulas": [{"formula": "CrTh3N6", "space_group": "Cmc2_1", "share_of_atoms": 0.476, "formation_energy_eV_per_atom": -1.575, "structure_is_from": "Alexandria"}, {"formula": "Ba2CrN3", "space_group": "P-1", "share_of_atoms": 0.286, "formation_energy_eV_per_atom": -1.045, "structure_is_by_analogy": true}, {"formula": "Ba2Cr2N5", "space_group": "C2/c", "share_of_atoms": 0.214, "formation_energy_eV_per_atom": -0.901, "structure_is_from": "our own calculations"}, {"formula": "N2", "space_group": "Pa-3", "share_of_atoms": 0.024, "formation_energy_eV_per_atom": -0.016, "structure_is_from": "the Materials Project"}], "energy_above_that_mixture_meV_per_atom": 6}, "notes_on_the_results": {"notes": ["Through its 8 N, Ba shares faces with 2 Th, edges with 4 Ba, 3 Cr and 2 Th, and corners with 2 Ba, 2 Cr and 4 Th. Through its 4 N, Cr shares edges with 3 Ba and 4 Th, and corners with 2 Ba. Through its 8 N, Th shares faces with 2 Ba, edges with 2 Ba, 4 Cr and 4 Th, and corners with 4 Ba and 2 Th.", "The formation energy is relative to bcc Ba, antiferromagnetic bcc Cr, fcc Th and N₂ molecules.", "The relaxed crystal is itself among the listed phases, one from Alexandria.", "No moments survive from a start with parallel spins.", "The band gap is indirect, from a point near k = (0.04, 0.36, −0.04) to a point near k = (0.25, 0, −0.05). The least direct gap lies at a point near k = (0, 0.39, 0). Here k is in the reciprocal axes of the conventional cell."]}, "run_times": {"relaxation_and_ground_state": ["The learned potential PET-OMat, first guess at the structure, which DFT may not use (14 atoms): 7 s on 4 vCPUs (AMD EPYC).", "Our DFT code, r²SCAN single point, 3 runs (14 atoms): from 10 s (24 k-points) to 14 s (160 k-points) on 4 vCPUs, summing to 35 s.", "Our DFT code, r²SCAN relaxation (14 atoms, 36 k-points, 8 steps): 12 s on 4 vCPUs (AMD EPYC).", "Our DFT code, r²SCAN single point with band energies (14 atoms, 36 k-points, bands at 100 k-points): 22 s on 16 vCPUs (Intel Xeon).", "Our DFT code, r²SCAN single point with band energies, 2 runs (14 atoms, 36 k-points): 7 s (bands at 17 k-points) and 12 s (bands at 54 k-points) on 4 vCPUs (AMD EPYC).", "Our DFT code, r²SCAN+SOC single point with band energies (14 atoms, 24 k-points, bands at 16 k-points): 13 s on 16 vCPUs (Intel Xeon).", "Together these used 14 vCPU-minutes."]}}